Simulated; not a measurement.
{"material": "P-31c Ti₆O(0001) on P6/mmm LaCu₂(0001)", "family": "joints between two conductors", "design": {"substrate": "LaCu2", "film": "Ti6O", "fit": 1}, "method": "One abrupt interface between two stoichiometric slabs in vacuum, at 0 K, with the film strained to the substrate. Indices are on the axes of each space group's standard setting. Each crystal was relaxed beforehand in r²SCAN+rVV10 in VASP. The learned potential PET-MAD ranked its faces and endings, and with D3 chose the arrangement, and but for magnetic metals and some other magnets set the film's thinning and inner displacements and each slab's far face, which DFT holds as they are. r²SCAN+rVV10 in our DFT code (PAW, 480 eV, dipole correction) relaxed up to 6 Å on each side of the interface, and the same atoms of each slab alone, for up to three pairs of endings. The values are those of the pair with the highest work of separation less the cost of its two cuts, which is the potential's less what the bare slabs gain in DFT.", "check_against_measurements": {"summary": "The works were compared with published values for 30 pairs. The 6 pairs of solid elements, whose values rest on estimated surface energies, were 0.27 J/m² off (root mean square), but the 24 of a metal on a carbide, nitride or boride, mostly measured as liquid drops and then raised by 28% (the median by which the solid metals' calculated surface energies exceed their liquids' measured surface tensions), were 1.3 J/m² too high on average, and their differences hardly beat predicting none (1.15 against 1.26 J/m²). The work functions of 41 faces, nearly all of elements, were 0.31 eV off, and 0.11 eV too low on average. Works between other compounds, and the distance, are unchecked. About a fifth of the library was added after this comparison: most of its magnets, ordered alloys and semimetals, every crystal of over 24 atoms, and those with Pr, Nd or a noble gas.", "properties": {"work of separation": {"bar": "missed, with an error in a change of 1.18 J/m², against a bar of 0.45 and 1.44 for predicting no change", "least_change_taken_as_resolved": "1.45 J/m²"}, "contact potential": {"bar": "missed, with an error in a change of 0.41 eV, against a bar of 0.30 and 0.82 for predicting no change", "least_change_taken_as_resolved": "0.45 eV"}}}, "warnings": ["Nothing tests how far the two crystals would react in time, or whether this interface could be grown. Other faces, endings or oxygen contents can give very different values."], "substrate": {"formula": "LaCu2", "space_group": "P6/mmm", "lattice_lengths_A": [4.283, 4.283, 3.848], "face": "(0001)", "cells_in_the_ending": 1, "outer_planes_before_relaxing": "Cu₂, La at 1.9 Å", "on_the_relaxed_bare_face": "each element's outermost atom lies at a depth of 0.0 Å for Cu and 1.8 Å for La", "bare_work_function_eV": 4.33}, "film": {"formula": "Ti6O", "space_group": "P-31c", "lattice_lengths_A": [5.097, 5.097, 9.437], "face": "(0001)", "cells_in_the_ending": 1, "outer_planes_before_relaxing": "Ti₃, Ti₃ at 2.2 Å", "on_the_relaxed_bare_face": "each element's outermost atom lies at a depth of 0.0 Å for Ti and 3.5 Å for O", "note": "The lattice lengths are the unstrained crystal's, and the bare levels the strained film's.", "bare_work_function_eV": 4.85}, "fit": "3 cells of Ti₆O(0001) on 4 of LaCu₂(0001), with [01-10] along [11-20], in 63.6 Å² and 99 atoms; the film is strained by −3.0% and −3.0% in the plane and +1.5% along its normal", "values": {"work_of_separation_J_per_m2": 3.63, "shortest_distance_across_A": 2.4, "contact_potential_eV": 0.52}, "standard_errors": {}, "definitions": {"work_of_separation_J_per_m2": "The energy to part the interface into two relaxed slabs, with the film still strained.", "shortest_distance_across_A": "The shortest distance between an atom of the substrate and one of the film.", "contact_potential_eV": "The film's work function less the substrate's, on the bare faces that join."}, "search": ["the learned potential PET-MAD, with D3's dispersion, relaxed 32 placings of 4 pairs of endings, and has a work of separation of 3.97 J/m² for this one", "LaCu₂ ends, before relaxing and in one cell of its face, in Cu₂, La at 1.9 Å", "Ti₆O ends, before relaxing and in one cell of its face, in Ti₃, Ti₃ at 2.2 Å"], "other_endings": ["in the same DFT with LaCu₂ ending in La, Cu₂ at 1.9 Å, which ranks 1.29 J/m² behind: contact potential +2.10 eV and work of separation 2.35 J/m², with a bare work function of 2.76 eV for LaCu₂ and Ti–La nearest across (its joined cell's furthest atom, of Ti, moved 0.16 Å)"], "bonding": "shortest distance across 2.40 Å (Ti–Cu, the film's atom first); contacts within 1.17 times their covalent radii and 0.7 Å of both atoms' shortest: Ti–Cu 37.8 per nm² at 2.40–2.92 Å", "structure": {"cell_A": [[8.567, 0.0, 0.0], [-4.283, 7.419, 0.0], [0.0, 0.0, 38.4]], "symbols": "La Cu Cu La Cu Cu La Cu Cu La Cu Cu La Cu Cu La Cu Cu La Cu Cu La Cu Cu La Cu Cu La Cu Cu La Cu Cu La Cu Cu O Ti Ti Ti Ti Ti Ti O Ti Ti Ti Ti Ti Ti O Ti Ti Ti Ti Ti Ti O Ti Ti Ti Ti Ti Ti O Ti Ti Ti Ti Ti Ti O Ti Ti Ti Ti Ti Ti O Ti Ti Ti Ti Ti Ti O Ti Ti Ti Ti Ti Ti O Ti Ti Ti Ti Ti Ti", "substrate_atoms": 36, "positions_from_the_learned_potential_A": [[4.29, 7.41, 7.21], [0.0, 2.47, 8.85], [2.15, 1.23, 8.85], [4.28, 7.41, 10.8], [0.0, 2.48, 12.78], [2.14, 1.23, 12.63], [0.01, 0.0, 14.57], [0.02, 2.59, 16.16], [2.0, 1.14, 16.38], [6.43, 3.7, 7.21], [-2.14, 6.18, 8.85], [0.0, 4.94, 8.85], [6.42, 3.7, 10.8], [-2.13, 6.18, 12.77], [0.01, 4.94, 12.93], [6.32, 3.64, 14.55], [-2.04, 6.12, 16.16], [0.01, 4.95, 15.99], [0.0, 7.41, 7.21], [4.29, 2.47, 8.85], [6.43, 1.23, 8.85], [-0.01, 7.41, 10.8], [4.29, 2.47, 12.54], [6.44, 1.23, 12.64], [4.29, 0.14, 14.55], [4.29, 2.47, 16.5], [6.6, 1.15, 16.38], [2.14, 3.7, 7.21], [2.14, 6.18, 8.85], [4.29, 4.94, 8.85], [2.13, 3.7, 10.8], [2.14, 6.18, 12.78], [4.29, 4.96, 12.64], [2.27, 3.64, 14.55], [2.05, 6.14, 16.15], [4.29, 5.13, 16.37], [7.16, 0.81, 31.19], [1.47, 7.42, 30.16], [7.16, 2.43, 30.15], [8.56, 0.0, 30.16], [-2.85, 6.58, 27.9], [4.3, 4.12, 27.9], [2.88, 6.58, 27.9], [4.3, 5.76, 26.66], [-4.26, 7.39, 25.41], [2.88, 4.94, 25.41], [-2.85, 4.94, 25.41], [2.87, 6.6, 23.14], [0.01, 1.63, 23.14], [5.75, 1.63, 23.14], [7.16, 0.82, 21.88], [1.45, 7.4, 20.63], [-1.39, 2.47, 20.64], [-4.27, 7.41, 20.66], [-2.84, 6.59, 18.41], [4.3, 4.08, 18.53], [2.88, 6.59, 18.4], [2.87, 3.29, 31.19], [1.47, 2.47, 30.16], [2.87, 4.9, 30.15], [4.27, 2.48, 30.16], [5.72, 1.63, 27.9], [0.02, 6.59, 27.9], [2.88, 1.63, 27.9], [4.3, 0.81, 26.66], [4.3, 2.45, 25.41], [-1.4, 7.42, 25.41], [1.43, 7.42, 25.41], [2.86, 1.65, 23.16], [4.29, 4.12, 23.16], [1.44, 4.12, 23.13], [2.85, 3.3, 21.92], [1.45, 2.5, 20.64], [2.85, 4.92, 20.64], [4.31, 2.47, 20.8], [5.68, 1.68, 18.54], [0.02, 6.62, 18.13], [2.92, 1.67, 18.53], [-1.41, 5.76, 31.19], [-2.81, 4.94, 30.16], [-1.41, 7.38, 30.15], [-0.01, 4.95, 30.16], [1.44, 4.11, 27.9], [0.02, 1.64, 27.9], [-1.4, 4.11, 27.9], [0.02, 3.29, 26.66], [0.02, 4.92, 25.41], [-1.4, 2.47, 25.41], [1.43, 2.47, 25.41], [-1.41, 4.12, 23.1], [0.01, 6.58, 23.1], [-2.82, 6.58, 23.11], [-1.38, 5.75, 21.84], [-2.81, 4.92, 20.64], [-1.38, 7.4, 20.64], [0.0, 4.95, 20.49], [1.47, 4.11, 18.13], [0.02, 1.63, 18.4], [-1.42, 4.09, 18.14]], "relaxed_positions_A": [[4.29, 7.41, 7.21], [0.0, 2.47, 8.85], [2.15, 1.23, 8.85], [4.28, 7.41, 10.8], [-0.01, 2.49, 12.79], [2.13, 1.23, 12.63], [0.01, -0.01, 14.54], [-0.01, 2.59, 16.19], [1.98, 1.15, 16.46], [6.43, 3.7, 7.21], [-2.14, 6.18, 8.85], [0.0, 4.94, 8.85], [6.42, 3.7, 10.8], [-2.13, 6.17, 12.74], [-0.0, 4.94, 12.94], [6.28, 3.65, 14.54], [-2.04, 6.12, 16.26], [0.0, 4.94, 16.05], [0.0, 7.41, 7.21], [4.29, 2.47, 8.85], [6.43, 1.23, 8.85], [-0.01, 7.41, 10.8], [4.28, 2.47, 12.55], [6.44, 1.22, 12.66], [4.26, 0.14, 14.54], [4.3, 2.46, 16.6], [6.57, 1.15, 16.44], [2.14, 3.7, 7.21], [2.14, 6.18, 8.85], [4.29, 4.94, 8.85], [2.13, 3.7, 10.8], [2.11, 6.17, 12.79], [4.28, 4.95, 12.63], [2.27, 3.63, 14.57], [2.04, 6.13, 16.19], [4.27, 5.13, 16.46], [7.16, 0.82, 31.27], [1.48, 7.42, 30.23], [7.16, 2.44, 30.23], [8.56, 0.01, 30.23], [-2.84, 6.58, 27.98], [4.3, 4.12, 27.98], [2.88, 6.59, 27.97], [4.3, 5.76, 26.74], [-4.26, 7.4, 25.49], [2.89, 4.95, 25.49], [-2.85, 4.95, 25.49], [2.88, 6.6, 23.22], [0.02, 1.62, 23.22], [5.75, 1.64, 23.22], [7.17, 0.81, 21.95], [1.44, 7.4, 20.7], [-1.4, 2.48, 20.7], [-4.28, 7.42, 20.68], [-2.82, 6.58, 18.52], [4.3, 4.09, 18.62], [2.86, 6.58, 18.45], [2.87, 3.29, 31.27], [1.48, 2.48, 30.23], [2.88, 4.91, 30.23], [4.27, 2.48, 30.23], [5.72, 1.64, 27.98], [0.02, 6.59, 27.98], [2.88, 1.64, 27.97], [4.3, 0.82, 26.74], [4.31, 2.45, 25.49], [-1.4, 7.42, 25.49], [1.43, 7.42, 25.49], [2.86, 1.65, 23.23], [4.29, 4.12, 23.23], [1.44, 4.13, 23.22], [2.85, 3.31, 21.98], [1.44, 2.52, 20.69], [2.83, 4.92, 20.69], [4.3, 2.47, 20.84], [5.7, 1.66, 18.62], [0.04, 6.64, 18.18], [2.89, 1.66, 18.62], [-1.41, 5.76, 31.27], [-2.81, 4.95, 30.23], [-1.41, 7.38, 30.23], [-0.01, 4.96, 30.23], [1.44, 4.11, 27.98], [0.02, 1.65, 27.98], [-1.4, 4.11, 27.97], [0.02, 3.29, 26.74], [0.02, 4.93, 25.49], [-1.4, 2.48, 25.49], [1.43, 2.48, 25.49], [-1.41, 4.12, 23.19], [0.02, 6.57, 23.18], [-2.81, 6.58, 23.21], [-1.39, 5.75, 21.93], [-2.8, 4.91, 20.7], [-1.36, 7.39, 20.7], [-0.02, 4.96, 20.51], [1.45, 4.11, 18.19], [0.02, 1.65, 18.46], [-1.45, 4.06, 18.19]], "largest_force_eV_per_A": 0.023}, "run_times": ["structure search with the learned potential PET-MAD and D3 (99 atoms): 238 s on 16 vCPUs (AMD EPYC).", "r²SCAN+rVV10 relaxation of a slab in our DFT code, 3 runs (63 to 99 atoms): 175 to 951 s each on 16 vCPUs (Intel Xeon).", "r²SCAN+rVV10 single point of a slab in our DFT code, 3 runs (63 to 99 atoms): 74 to 359 s each on 16 vCPUs (AMD EPYC, Intel Xeon).", "r²SCAN+rVV10 relaxation of a slab in our DFT code, 2 runs (36 atoms): 30 to 82 s each on 16 vCPUs (AMD EPYC, Intel Xeon).", "r²SCAN+rVV10 single point of a slab in our DFT code, 2 runs (36 atoms): 109 to 115 s each on 16 vCPUs (AMD EPYC, Intel Xeon)."]}